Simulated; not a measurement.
{"formula": "In4As3Te", "space_group": "I-42m", "property": "surface energy and work function", "of": {"face": "(0 0 1)", "termination": "half a plane of As, with 2 In at 1.46 Å beneath it as cut"}, "method": {"name": "r²SCAN+rVV10 on a slab", "program": "dft", "known_error": "In our r²SCAN tests, work functions were 0.2 eV too low on average and up to 0.7 (37 faces of 16 crystals), and five elements' mean surface energies within 21% of measurement; compounds' are untested."}, "notes": ["The surface stress is rough: in our test on one face of a metal, it went from 0.8 to 1.9 N/m with the mesh and the thickness.", "The cut leaves half of one plane on each side, and a face that ends in a whole plane can have very different values.", "The cut breaks 10.1 In–As (2.66 Å) bonds per nm², for the two new faces together.", "The slab is bare and stoichiometric. A learned potential (PET-OMat) chose its cut and starting positions, from which r²SCAN+rVV10 relaxed it. A reconstruction may have been missed, and no other thickness was tried.", "The values leave out spin–orbit coupling."], "caution": "Some of these results are doubtful; see the notes after them.", "values": {"surface_energy_J_per_m2": 0.61, "work_function_eV": null, "tensile_surface_stress_averaged_over_directions_N_per_m": 1.5, "outer_atoms_move_out_from_slab_middle_A": {"As": -0.25}}, "structure": {"cell": {"a": 6.282, "c": 12.569}, "sites": [["In", "8i", 0.2311, 0.2311, 0.134], ["As", "2a", 0, 0, 0], ["As", "4d", 0, 0.5, 0.25], ["Te", "2b", 0, 0, 0.5]], "relaxed_in": "r²SCAN+rVV10", "starting_structure": "a calculated one from the Alexandria database", "slab": {"atoms": 32, "thickness_A": 12.6, "surface_cell": {"a": 6.28, "b": 12.56, "gamma": 90.0}}}, "ground_state": {"method": "r²SCAN+rVV10", "program": "dft", "energy_above_hull_meV_per_atom": 109, "magnetic_order": "none"}, "notes_on_the_results": {"notes": ["The crystal has next to no gap, but the slab has one of 0.50 eV, and its Fermi level is taken at the middle of that. So its levels are unreliable, and aren't given as values.", "Relaxing forms new As–As bonds of 2.46 Å.", "It moves In atoms by up to 1.1 Å, so the values are of a face that has rearranged, and may no longer end as it was cut.", "Another cut of this face gives 0.58 J/m², as the mean of its two sides.", "Another cut of this face gives 0.61 J/m², as the mean of its two sides."]}, "run_times": {"this_property": ["The learned potential PET-OMat, first guess at the structure, which DFT may not use (8 atoms): 9 s on 4 vCPUs (AMD EPYC).", "The learned potential PET-OMat, screening and relaxations of candidate slabs, 4 runs (at most 112 atoms): from 52 s (1 face) to 5.6 min (12 faces) on 16 vCPUs, summing to 9.0 min.", "r²SCAN+rVV10 relaxation in a fixed cell, 7 runs (cell with vacuum): from 29 s (16 atoms, 36 k-points, 7 steps) to 4.3 min (48 atoms, 20 k-points, 7 steps) on 16 vCPUs (AMD EPYC), summing to 19 min.", "r²SCAN+rVV10 single point, 13 runs: from 30 s (8 atoms, 891 k-points) to 2.7 min (48 atoms, 40 k-points, cell with vacuum) on 16 vCPUs (AMD EPYC), summing to 17 min.", "r²SCAN+rVV10 single point with band energies, 2 runs (cell with vacuum): 44 s (16 atoms, 81 k-points, bands at 13 k-points) and 95 s (32 atoms, 45 k-points, bands at 14 k-points) on 16 vCPUs (AMD EPYC).", "Together these used 13 vCPU-hours.", "These runs were for 7 cuts of its faces together."]}}